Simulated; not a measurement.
{"formula": "Mn2Si2O7", "space_group": "C2/m", "property": "Bader charges", "method": {"name": "r²SCAN+U (U = 1.7 eV on Mn), with Bader's analysis of the density", "program": "our DFT code", "known_error": "In our tests on over 100 crystals, our DFT code's and VASP's mean charges of an element differed by 0.01 e in the median, and by about 0.3 e at most, in perchlorates, where our DFT code's match a calculation with all the electrons."}, "notes": ["Sites are numbered by element in the order of the structure's list, and are given only where an element's atoms differ by 0.05 e or more.", "A Bader charge is not an oxidation state: in a salt it's usually smaller, and in an alloy it also counts how the atoms share the space.", "Our own script averages the atoms' charges, and gives any maximum of the density on a bond between two like atoms of a non-metal or metalloid to those atoms.", "The remaining notes are on the crystal's structure and ground state.", "In our tests on oxides, the gap in r²SCAN with a U missed measured ones by 0.5 eV on average, and was about as often too wide as too narrow.", "r²SCAN+U can choose the wrong magnetic order, or give one to a crystal that really has none."], "caution": "The crystal's structure or ground state is in some doubt; see the notes after the results.", "values": {"mean_charges_e": {"Mn": 1.9, "Si": 3.34, "O": -1.5}, "charges_of_unlike_sites_e": {"O1": -1.7, "O2": -1.44, "O3": -1.47}, "mean_basin_volumes_Å3": {"Mn": 8.9, "Si": 2.7, "O": 14.1}}, "structure": {"cell": {"a": 6.753, "b": 8.069, "c": 4.753, "beta": 109.55}, "sites": [["Mn", "4g", 0, 0.3133, 0], ["Si", "4i", 0.2042, 0, 0.4037], ["O", "2c", 0, 0, 0.5], ["O", "4i", 0.3983, 0, 0.7264], ["O", "8j", 0.2112, 0.1644, 0.2125]], "relaxed_in": "r²SCAN+U (U = 1.7 eV on Mn)", "starting_structure": "a calculated one from the Open Quantum Materials Database"}, "ground_state": {"method": "r²SCAN+U", "program": "our DFT code", "energy_above_hull_meV_per_atom": 56, "magnetic_order": "antiferromagnetic"}, "notes_on_the_results": {"notes": ["The remaining notes are on the crystal's structure and ground state.", "In rougher runs, whose k-points may differ, another magnetic order lies only 2.0 meV per Mn above the one that is given, and has a gap in r²SCAN+U that is about 0.6 eV narrower."]}, "run_times": {"this_property": ["Our DFT code, r²SCAN+U single point with Bader charges (11 atoms, 324 k-points, spin-polarised): 31 s on 16 vCPUs (AMD EPYC)."]}}